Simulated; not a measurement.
{"material": "amorphous Sn₀.₇Si₀.₃O₂ on GaN", "family": "amorphous insulators on GaN and silicon carbide", "design": {"channel": "GaN", "host": "Sn", "guest": "Si", "share": 0.3, "nitrogen": 0}, "what": "one periodic stack of amorphous Sn₀.₇Si₀.₃O₂ and GaN(0001), with two interfaces", "formula": "Ga120Sn28H18N120O89Si12", "method": "Quenched from the melt with the learned potential PET-MAD, and partly relaxed in r²SCAN with the channel's inner planes held. The barriers use this stack's line-up, HSE06 edges for the channel, and dielectric-dependent PBE0 edges for the vibrating glass. The channel is two mirrored halves, whose backs are capped with hydrogen and face each other across a gap.", "check_against_measurements": {"summary": "Barriers for holes were compared with 18 photoemission values from three groups, mostly of simple oxides on GaN. A change of insulator within one group's values was 0.63 eV off, against 1.03 eV for predicting no change, but among the metal oxides alone it was hardly better than predicting no change. Barriers for electrons failed the same check (1.6 eV off, no better than no change), and oxynitrides, the interface's own dipole and the other properties are unchecked.", "properties": {"barrier for holes": {"bar": "missed, with an error in a change of 0.63 eV, where 0.5 was allowed and predicting no change gives 1.03", "least_change_taken_as_resolved": "0.65 eV"}}, "failed": {"barrier for electrons": "an error in a change of 1.63 eV, against a bar of 0.50 and 1.60 for predicting no change"}}, "known_limit": "Against 12 measured cases on GaN and SiC, ten of this method's conduction edges were within about 0.8 eV, as often high as low. MgO's was about 3 eV too low, and that of an oxide of Al and Ti 1.5 eV too high. So a change in the barrier for electrons between insulators was no better than predicting none.", "caveats": ["By our own rule, a cell is partly crystallised if its cations' strongest Bragg peak is over half a perfect crystal's. Glassy ones have 0.15 to 0.4 of it, and some lie between.", "The hybrid's gaps of these glasses can miss those of real films by about 2 eV either way. Silica's is 9.9 eV against a measured 8.9 (Afanas'ev and Stesmans, 2000), and MgO's barriers on GaN are 2.3 eV for holes and 0.1 for electrons, against a measured 1.2 and 2.8 (Supardan and colleagues, 2019)."], "quench_ps": 13.8, "partly_crystallised": false, "strongest_bragg_peak_of_the_cations": 0.246, "barriers_ev": {"electrons": -0.732, "holes": 1.978}, "r2scan_gap_at_one_k_point_ev": 0.184, "largest_force_left_ev_angstrom": 0.224, "structure_from_learned_potential": {"lattice_angstrom": [[9.567, 5.524, 0.0], [-9.567, 5.524, 0.0], [0.0, 0.0, 49.654]], "sites_fractional": [["Ga", 0.0001, 0.4997, 0.563], ["Ga", 0.167, 0.8315, 0.5646], ["Ga", 0.0015, 0.0005, 0.5653], ["Ga", 0.1654, 0.3325, 0.5633], ["Ga", 0.3354, 0.6674, 0.5628], ["Ga", 0.3361, 0.1685, 0.5661], ["Ga", 0.5035, 0.503, 0.5657], ["Ga", 0.6716, 0.8365, 0.5666], ["Ga", 0.497, 0.9947, 0.5672], ["Ga", 0.6673, 0.3354, 0.565], ["Ga", 0.8344, 0.6684, 0.5633], ["Ga", 0.8334, 0.1649, 0.5655], ["N", 0.1675, 0.6645, 0.5508], ["N", 0.3349, 0.0024, 0.5527], ["N", 0.1699, 0.1677, 0.5524], ["N", 0.3347, 0.4994, 0.5522], ["N", 0.5032, 0.8338, 0.5521], ["N", 0.5002, 0.335, 0.5525], ["N", 0.6656, 0.6679, 0.5521], ["N", 0.8364, 0.0016, 0.5519], ["N", 0.664, 0.1642, 0.5539], ["N", 0.8329, 0.4989, 0.551], ["N", 0.0041, 0.8367, 0.5517], ["N", 0.9989, 0.3311, 0.5515], ["Ga", 0.1667, 0.6665, 0.5122], ["Ga", 0.3341, 0.0007, 0.5134], ["Ga", 0.1672, 0.1661, 0.513], ["Ga", 0.334, 0.5, 0.5127], ["Ga", 0.5015, 0.8343, 0.5131], ["Ga", 0.4998, 0.3335, 0.5131], ["Ga", 0.6661, 0.6672, 0.513], ["Ga", 0.8336, 0.9999, 0.5131], ["Ga", 0.6659, 0.1659, 0.5137], ["Ga", 0.8329, 0.4997, 0.5123], ["Ga", 0.0009, 0.8343, 0.5128], ["Ga", 0.9993, 0.3325, 0.5125], ["N", 0.0, 0.5, 0.4999], ["N", 0.1667, 0.8333, 0.4999], ["N", 0.0, 0.0, 0.4999], ["N", 0.1667, 0.3333, 0.4999], ["N", 0.3333, 0.6667, 0.4999], ["N", 0.3333, 0.1667, 0.4999], ["N", 0.5, 0.5, 0.4999], ["N", 0.6667, 0.8333, 0.4999], ["N", 0.5, 0.0, 0.4999], ["N", 0.6667, 0.3333, 0.4999], ["N", 0.8333, 0.6667, 0.4999], ["N", 0.8333, 0.1667, 0.4999], ["Ga", 0.0, 0.5, 0.4604], ["Ga", 0.1667, 0.8333, 0.4604], ["Ga", 0.0, 0.0, 0.4604], ["Ga", 0.1667, 0.3333, 0.4604], ["Ga", 0.3333, 0.6667, 0.4604], ["Ga", 0.3333, 0.1667, 0.4604], ["Ga", 0.5, 0.5, 0.4604], ["Ga", 0.6667, 0.8333, 0.4604], ["Ga", 0.5, 0.0, 0.4604], ["Ga", 0.6667, 0.3333, 0.4604], ["Ga", 0.8333, 0.6667, 0.4604], ["Ga", 0.8333, 0.1667, 0.4604], ["N", 0.1667, 0.6667, 0.4476], ["N", 0.3333, 1.0, 0.4476], ["N", 0.1667, 0.1667, 0.4476], ["N", 0.3333, 0.5, 0.4476], ["N", 0.5, 0.8333, 0.4476], ["N", 0.5, 0.3333, 0.4476], ["N", 0.6667, 0.6667, 0.4476], ["N", 0.8333, 1.0, 0.4476], ["N", 0.6667, 0.1667, 0.4476], ["N", 0.8333, 0.5, 0.4476], ["N", 0.0, 0.8333, 0.4476], ["N", 1.0, 0.3333, 0.4476], ["Ga", 0.1667, 0.6667, 0.4081], ["Ga", 0.3333, 1.0, 0.4081], ["Ga", 0.1667, 0.1667, 0.4081], ["Ga", 0.3333, 0.5, 0.4081], ["Ga", 0.5, 0.8333, 0.4081], ["Ga", 0.5, 0.3333, 0.4081], ["Ga", 0.6667, 0.6667, 0.4081], ["Ga", 0.8333, 1.0, 0.4081], ["Ga", 0.6667, 0.1667, 0.4081], ["Ga", 0.8333, 0.5, 0.4081], ["Ga", 0.0, 0.8333, 0.4081], ["Ga", 1.0, 0.3333, 0.4081], ["N", 0.0, 0.5, 0.3953], ["N", 0.1667, 0.8333, 0.3953], ["N", 0.0, 0.0, 0.3953], ["N", 0.1667, 0.3333, 0.3953], ["N", 0.3333, 0.6667, 0.3953], ["N", 0.3333, 0.1667, 0.3953], ["N", 0.5, 0.5, 0.3953], ["N", 0.6667, 0.8333, 0.3953], ["N", 0.5, 0.0, 0.3953], ["N", 0.6667, 0.3333, 0.3953], ["N", 0.8333, 0.6667, 0.3953], ["N", 0.8333, 0.1667, 0.3953], ["Ga", 0.0, 0.5, 0.3558], ["Ga", 0.1667, 0.8333, 0.3558], ["Ga", 0.0, 0.0, 0.3558], ["Ga", 0.1667, 0.3333, 0.3558], ["Ga", 0.3333, 0.6667, 0.3558], ["Ga", 0.3333, 0.1667, 0.3558], ["Ga", 0.5, 0.5, 0.3558], ["Ga", 0.6667, 0.8333, 0.3558], ["Ga", 0.5, 0.0, 0.3558], ["Ga", 0.6667, 0.3333, 0.3558], ["Ga", 0.8333, 0.6667, 0.3558], ["Ga", 0.8333, 0.1667, 0.3558], ["N", 0.1667, 0.6667, 0.3429], ["N", 0.3333, 1.0, 0.3429], ["N", 0.1667, 0.1667, 0.3429], ["N", 0.3333, 0.5, 0.3429], ["N", 0.5, 0.8333, 0.3429], ["N", 0.5, 0.3333, 0.3429], ["N", 0.6667, 0.6667, 0.3429], ["N", 0.8333, 1.0, 0.3429], ["N", 0.6667, 0.1667, 0.3429], ["N", 0.8333, 0.5, 0.3429], ["N", 0.0, 0.8333, 0.3429], ["N", 1.0, 0.3333, 0.3429], ["H", 0.3333, 1.0, 0.3224], ["H", 0.1667, 0.1667, 0.3224], ["H", 0.3333, 0.5, 0.3224], ["H", 0.5, 0.8333, 0.3224], ["H", 0.6667, 0.6667, 0.3224], ["H", 0.6667, 0.1667, 0.3224], ["H", 0.8333, 0.5, 0.3224], ["H", 0.0, 0.8333, 0.3224], ["H", 1.0, 0.3333, 0.3224], ["Ga", 0.9994, 0.5021, 0.9998], ["Ga", 0.1663, 0.8313, 0.9998], ["Ga", 0.9985, 0.0016, 0.9983], ["Ga", 0.1687, 0.3324, 0.999], ["Ga", 0.3317, 0.6634, 0.0011], ["Ga", 0.3294, 0.1642, 0.9997], ["Ga", 0.4982, 0.5059, 0.0009], ["Ga", 0.6626, 0.8283, 0.999], ["Ga", 0.4998, 0.0032, 0.9996], ["Ga", 0.6683, 0.3366, 0.9981], ["Ga", 0.8362, 0.6686, 0.9991], ["Ga", 0.8309, 0.1676, 0.0005], ["N", 0.1651, 0.6675, 0.0143], ["N", 0.3315, 0.9997, 0.0126], ["N", 0.1646, 0.165, 0.0131], ["N", 0.3284, 0.4972, 0.0144], ["N", 0.5005, 0.8353, 0.0121], ["N", 0.4979, 0.3349, 0.0111], ["N", 0.6706, 0.6688, 0.0134], ["N", 0.8289, 0.9975, 0.0122], ["N", 0.6653, 0.1693, 0.0132], ["N", 0.8327, 0.5015, 0.0128], ["N", 0.0026, 0.8371, 0.0122], ["N", 0.0009, 0.3336, 0.0118], ["Ga", 0.1663, 0.6669, 0.0525], ["Ga", 0.3328, 0.9996, 0.052], ["Ga", 0.1661, 0.1663, 0.0519], ["Ga", 0.3322, 0.4993, 0.0527], ["Ga", 0.5005, 0.8338, 0.0517], ["Ga", 0.5001, 0.3336, 0.0513], ["Ga", 0.6679, 0.6675, 0.0522], ["Ga", 0.8328, 0.9992, 0.0516], ["Ga", 0.6666, 0.1673, 0.052], ["Ga", 0.8333, 0.5004, 0.0517], ["Ga", 0.0006, 0.8341, 0.0515], ["Ga", 0.0009, 0.3339, 0.0515], ["N", 0.0, 0.5, 0.0652], ["N", 0.1667, 0.8333, 0.0652], ["N", 0.0, 0.0, 0.0652], ["N", 0.1667, 0.3333, 0.0652], ["N", 0.3333, 0.6667, 0.0652], ["N", 0.3333, 0.1667, 0.0652], ["N", 0.5, 0.5, 0.0652], ["N", 0.6667, 0.8333, 0.0652], ["N", 0.5, 0.0, 0.0652], ["N", 0.6667, 0.3333, 0.0652], ["N", 0.8333, 0.6667, 0.0652], ["N", 0.8333, 0.1667, 0.0652], ["Ga", 0.0, 0.5, 0.1046], ["Ga", 0.1667, 0.8333, 0.1046], ["Ga", 0.0, 0.0, 0.1046], ["Ga", 0.1667, 0.3333, 0.1046], ["Ga", 0.3333, 0.6667, 0.1046], ["Ga", 0.3333, 0.1667, 0.1046], ["Ga", 0.5, 0.5, 0.1046], ["Ga", 0.6667, 0.8333, 0.1046], ["Ga", 0.5, 0.0, 0.1046], ["Ga", 0.6667, 0.3333, 0.1046], ["Ga", 0.8333, 0.6667, 0.1046], ["Ga", 0.8333, 0.1667, 0.1046], ["N", 0.1667, 0.6667, 0.1175], ["N", 0.3333, 1.0, 0.1175], ["N", 0.1667, 0.1667, 0.1175], ["N", 0.3333, 0.5, 0.1175], ["N", 0.5, 0.8333, 0.1175], ["N", 0.5, 0.3333, 0.1175], ["N", 0.6667, 0.6667, 0.1175], ["N", 0.8333, 1.0, 0.1175], ["N", 0.6667, 0.1667, 0.1175], ["N", 0.8333, 0.5, 0.1175], ["N", 0.0, 0.8333, 0.1175], ["N", 1.0, 0.3333, 0.1175], ["Ga", 0.1667, 0.6667, 0.1569], ["Ga", 0.3333, 1.0, 0.1569], ["Ga", 0.1667, 0.1667, 0.1569], ["Ga", 0.3333, 0.5, 0.1569], ["Ga", 0.5, 0.8333, 0.1569], ["Ga", 0.5, 0.3333, 0.1569], ["Ga", 0.6667, 0.6667, 0.1569], ["Ga", 0.8333, 1.0, 0.1569], ["Ga", 0.6667, 0.1667, 0.1569], ["Ga", 0.8333, 0.5, 0.1569], ["Ga", 0.0, 0.8333, 0.1569], ["Ga", 1.0, 0.3333, 0.1569], ["N", 0.0, 0.5, 0.1698], ["N", 0.1667, 0.8333, 0.1698], ["N", 0.0, 0.0, 0.1698], ["N", 0.1667, 0.3333, 0.1698], ["N", 0.3333, 0.6667, 0.1698], ["N", 0.3333, 0.1667, 0.1698], ["N", 0.5, 0.5, 0.1698], ["N", 0.6667, 0.8333, 0.1698], ["N", 0.5, 0.0, 0.1698], ["N", 0.6667, 0.3333, 0.1698], ["N", 0.8333, 0.6667, 0.1698], ["N", 0.8333, 0.1667, 0.1698], ["Ga", 0.0, 0.5, 0.2092], ["Ga", 0.1667, 0.8333, 0.2092], ["Ga", 0.0, 0.0, 0.2092], ["Ga", 0.1667, 0.3333, 0.2092], ["Ga", 0.3333, 0.6667, 0.2092], ["Ga", 0.3333, 0.1667, 0.2092], ["Ga", 0.5, 0.5, 0.2092], ["Ga", 0.6667, 0.8333, 0.2092], ["Ga", 0.5, 0.0, 0.2092], ["Ga", 0.6667, 0.3333, 0.2092], ["Ga", 0.8333, 0.6667, 0.2092], ["Ga", 0.8333, 0.1667, 0.2092], ["N", 0.1667, 0.6667, 0.2221], ["N", 0.3333, 1.0, 0.2221], ["N", 0.1667, 0.1667, 0.2221], ["N", 0.3333, 0.5, 0.2221], ["N", 0.5, 0.8333, 0.2221], ["N", 0.5, 0.3333, 0.2221], ["N", 0.6667, 0.6667, 0.2221], ["N", 0.8333, 1.0, 0.2221], ["N", 0.6667, 0.1667, 0.2221], ["N", 0.8333, 0.5, 0.2221], ["N", 0.0, 0.8333, 0.2221], ["N", 1.0, 0.3333, 0.2221], ["H", 0.3333, 1.0, 0.2427], ["H", 0.1667, 0.1667, 0.2427], ["H", 0.3333, 0.5, 0.2427], ["H", 0.5, 0.8333, 0.2427], ["H", 0.6667, 0.6667, 0.2427], ["H", 0.6667, 0.1667, 0.2427], ["H", 0.8333, 0.5, 0.2427], ["H", 0.0, 0.8333, 0.2427], ["H", 1.0, 0.3333, 0.2427], ["Sn", 0.3243, 0.4991, 0.6225], ["O", 0.8797, 0.0258, 0.7557], ["O", 0.683, 0.7312, 0.7219], ["Sn", 0.4796, 0.3336, 0.9016], ["O", 0.1629, 0.4881, 0.6455], ["O", 0.0484, 0.8347, 0.6873], ["O", 0.4502, 0.0232, 0.7524], ["O", 0.3409, 0.1879, 0.6042], ["O", 0.1834, 0.8192, 0.9612], ["Sn", 0.5246, 0.7982, 0.8575], ["O", 0.6074, 0.9521, 0.7095], ["O", 0.8049, 0.1058, 0.8101], ["Sn", 0.6094, 0.0846, 0.6768], ["Sn", 0.0436, 0.6787, 0.7235], ["Sn", 0.2684, 0.795, 0.8165], ["Sn", 0.8429, 0.9686, 0.7943], ["O", 0.8027, 0.3124, 0.9071], ["O", 0.8438, 0.1656, 0.6028], ["O", 0.1539, 0.3509, 0.7313], ["Si", 0.5555, 0.674, 0.9434], ["Sn", 0.7697, 0.9321, 0.722], ["O", 0.9443, 0.1066, 0.9084], ["Sn", 0.1246, 0.6338, 0.6649], ["O", 0.2265, 0.2022, 0.9149], ["O", 0.6621, 0.8335, 0.959], ["O", 0.8868, 0.8513, 0.9189], ["O", 0.6909, 0.4984, 0.6485], ["O", 0.6886, 0.3504, 0.9619], ["O", 0.2995, 0.7812, 0.6456], ["O", 0.8695, 0.5923, 0.9166], ["O", 0.245, 0.1743, 0.7038], ["O", 0.6645, 0.424, 0.8848], ["O", 0.3364, 0.6684, 0.6017], ["Si", 0.3493, 0.7355, 0.91], ["O", 0.9917, 0.0264, 0.9621], ["O", 0.1621, 0.3414, 0.6017], ["O", 0.1428, 0.578, 0.8214], ["O", 0.4929, 0.1711, 0.917], ["O", 0.6661, 0.3646, 0.6019], ["Sn", 0.8231, 0.9884, 0.6278], ["O", 0.4076, 0.9855, 0.691], ["O", 0.8075, 0.1551, 0.9634], ["O", 0.6837, 0.7814, 0.7963], ["O", 0.4886, 0.5845, 0.9697], ["O", 0.1856, 0.9355, 0.9091], ["O", 0.0509, 0.5439, 0.7477], ["O", 0.6921, 0.0112, 0.6521], ["Sn", 0.1116, 0.9541, 0.8339], ["O", 0.2868, 0.0022, 0.8126], ["Sn", 0.9467, 0.556, 0.8327], ["Si", 0.199, 0.4663, 0.8141], ["O", 0.5568, 0.2298, 0.6583], ["Si", 0.2806, 0.2682, 0.945], ["O", 0.9271, 0.5168, 0.8708], ["O", 0.1618, 0.0006, 0.6503], ["O", 0.9521, 0.5529, 0.6901], ["O", 0.0122, 0.0242, 0.6023], ["O", 0.8538, 0.7004, 0.9634], ["Sn", 0.7432, 0.4136, 0.6813], ["O", 0.8805, 0.4091, 0.6468], ["O", 0.8537, 0.6382, 0.8126], ["O", 0.4854, 0.4966, 0.6038], ["Sn", 0.1038, 0.1561, 0.7322], ["Sn", 0.5141, 0.3354, 0.6295], ["O", 0.1878, 0.6459, 0.9206], ["O", 0.8545, 0.366, 0.8169], ["Sn", 0.2368, 0.0041, 0.6942], ["O", 0.4348, 0.392, 0.9355], ["O", 0.2781, 0.5121, 0.7857], ["O", 0.6576, 0.6353, 0.9265], ["Sn", 0.8471, 0.5361, 0.6209], ["Sn", 0.3306, 0.994, 0.9372], ["Si", 0.3232, 0.8116, 0.6139], ["Sn", 0.4032, 0.8706, 0.7257], ["O", 0.3913, 0.6986, 0.7389], ["O", 0.0042, 0.1736, 0.6432], ["O", 0.2009, 0.3255, 0.9629], ["O", 0.6885, 0.8523, 0.6025], ["O", 0.4957, 0.0454, 0.9635], ["O", 0.104, 0.7703, 0.8393], ["O", 0.6806, 0.4987, 0.7086], ["Sn", 0.2183, 0.5286, 0.7496], ["O", 0.4032, 0.3599, 0.8678], ["O", 0.8929, 0.7027, 0.7378], ["O", 0.5212, 0.4568, 0.8188], ["O", 0.3488, 0.7224, 0.8772], ["O", 0.6434, 0.541, 0.7599], ["O", 0.6899, 0.0446, 0.9193], ["Sn", 0.0657, 0.0149, 0.9038], ["O", 0.198, 0.1141, 0.7617], ["O", 0.6973, 0.9689, 0.8639], ["O", 0.1883, 0.8041, 0.5998], ["O", 0.462, 0.9484, 0.6031], ["Si", 0.7247, 0.6151, 0.7321], ["O", 0.4571, 0.6835, 0.9205], ["Sn", 0.6748, 0.5988, 0.7976], ["O", 0.3001, 0.1445, 0.9616], ["Si", 0.823, 0.692, 0.9321], ["O", 0.4546, 0.8309, 0.8233], ["O", 0.2116, 0.7905, 0.7788], ["O", 0.9798, 0.4798, 0.5999], ["Si", 0.0092, 0.8487, 0.6559], ["O", 0.3067, 0.6734, 0.9656], ["O", 0.8784, 0.8653, 0.649], ["Si", 0.9043, 0.255, 0.8244], ["Sn", 0.6655, 0.1921, 0.9407], ["O", 0.8475, 0.679, 0.599], ["O", 0.0098, 0.9622, 0.8031], ["O", 0.9186, 0.2489, 0.8567], ["Si", 0.8182, 0.4636, 0.8954], ["O", 0.3068, 0.4792, 0.8369], ["O", 0.9515, 0.0474, 0.7049], ["O", 0.7412, 0.2499, 0.6968], ["O", 0.0545, 0.0215, 0.8638], ["Si", 0.1676, 0.6603, 0.9527], ["Sn", 0.1677, 0.1566, 0.6272], ["Sn", 0.2713, 0.9889, 0.7692], ["O", 0.5607, 0.6419, 0.8554], ["Si", 0.4511, 0.4826, 0.8456], ["O", 0.2026, 0.8876, 0.7298], ["Sn", 0.8295, 0.0071, 0.9423], ["Sn", 0.8067, 0.1372, 0.8866], ["O", 0.0223, 0.5369, 0.9637], ["Sn", 0.9811, 0.3298, 0.6255], ["O", 0.0626, 0.3123, 0.8124], ["O", 0.4109, 0.8943, 0.9181], ["O", 0.3338, 0.3412, 0.644], ["O", 0.0066, 0.7065, 0.6434], ["O", 0.2169, 0.7042, 0.7004]]}, "structure_after_r2scan": {"lattice_angstrom": [[9.567, 5.524, 0.0], [-9.567, 5.524, 0.0], [0.0, 0.0, 49.654]], "sites_fractional": [["Ga", 0.9999, 0.4994, 0.5631], ["Ga", 0.1663, 0.83, 0.5643], ["Ga", 0.0005, 0.9995, 0.565], ["Ga", 0.1659, 0.3319, 0.5628], ["Ga", 0.3351, 0.6663, 0.5628], ["Ga", 0.3344, 0.1662, 0.565], ["Ga", 0.5042, 0.5021, 0.5656], ["Ga", 0.6705, 0.836, 0.567], ["Ga", 0.495, 0.9923, 0.5674], ["Ga", 0.6679, 0.3343, 0.5655], ["Ga", 0.8333, 0.6667, 0.5647], ["Ga", 0.8336, 0.165, 0.5655], ["N", 0.1673, 0.6633, 0.5508], ["N", 0.334, 0.0003, 0.5525], ["N", 0.1684, 0.1663, 0.5521], ["N", 0.3355, 0.4988, 0.5523], ["N", 0.5028, 0.8328, 0.5522], ["N", 0.5012, 0.334, 0.5528], ["N", 0.6664, 0.6681, 0.5525], ["N", 0.8354, 0.001, 0.5521], ["N", 0.6633, 0.163, 0.5544], ["N", 0.8324, 0.4984, 0.5515], ["N", 0.0015, 0.8339, 0.5523], ["N", 0.9991, 0.3311, 0.5516], ["Ga", 0.1667, 0.6663, 0.512], ["Ga", 0.334, 0.0001, 0.5131], ["Ga", 0.1668, 0.1659, 0.5126], ["Ga", 0.3343, 0.5002, 0.5125], ["Ga", 0.5015, 0.8343, 0.513], ["Ga", 0.5003, 0.3337, 0.513], ["Ga", 0.6666, 0.6675, 0.5132], ["Ga", 0.8333, 0.9998, 0.513], ["Ga", 0.6656, 0.1657, 0.5137], ["Ga", 0.8328, 0.4999, 0.5125], ["Ga", 0.0002, 0.8335, 0.5129], ["Ga", 0.9993, 0.3327, 0.5124], ["N", 0.0, 0.5, 0.4999], ["N", 0.1667, 0.8333, 0.4999], ["N", 0.0, 0.0, 0.4999], ["N", 0.1667, 0.3333, 0.4999], ["N", 0.3333, 0.6667, 0.4999], ["N", 0.3333, 0.1667, 0.4999], ["N", 0.5, 0.5, 0.4999], ["N", 0.6667, 0.8333, 0.4999], ["N", 0.5, 0.0, 0.4999], ["N", 0.6667, 0.3333, 0.4999], ["N", 0.8333, 0.6667, 0.4999], ["N", 0.8333, 0.1667, 0.4999], ["Ga", 0.0, 0.5, 0.4604], ["Ga", 0.1667, 0.8333, 0.4604], ["Ga", 0.0, 0.0, 0.4604], ["Ga", 0.1667, 0.3333, 0.4604], ["Ga", 0.3333, 0.6667, 0.4604], ["Ga", 0.3333, 0.1667, 0.4604], ["Ga", 0.5, 0.5, 0.4604], ["Ga", 0.6667, 0.8333, 0.4604], ["Ga", 0.5, 0.0, 0.4604], ["Ga", 0.6667, 0.3333, 0.4604], ["Ga", 0.8333, 0.6667, 0.4604], ["Ga", 0.8333, 0.1667, 0.4604], ["N", 0.1667, 0.6667, 0.4476], ["N", 0.3333, 1.0, 0.4476], ["N", 0.1667, 0.1667, 0.4476], ["N", 0.3333, 0.5, 0.4476], ["N", 0.5, 0.8333, 0.4476], ["N", 0.5, 0.3333, 0.4476], ["N", 0.6667, 0.6667, 0.4476], ["N", 0.8333, 1.0, 0.4476], ["N", 0.6667, 0.1667, 0.4476], ["N", 0.8333, 0.5, 0.4476], ["N", 0.0, 0.8333, 0.4476], ["N", 1.0, 0.3333, 0.4476], ["Ga", 0.1667, 0.6667, 0.4081], ["Ga", 0.3333, 1.0, 0.4081], ["Ga", 0.1667, 0.1667, 0.4081], ["Ga", 0.3333, 0.5, 0.4081], ["Ga", 0.5, 0.8333, 0.4081], ["Ga", 0.5, 0.3333, 0.4081], ["Ga", 0.6667, 0.6667, 0.4081], ["Ga", 0.8333, 1.0, 0.4081], ["Ga", 0.6667, 0.1667, 0.4081], ["Ga", 0.8333, 0.5, 0.4081], ["Ga", 0.0, 0.8333, 0.4081], ["Ga", 1.0, 0.3333, 0.4081], ["N", 0.0, 0.5, 0.3953], ["N", 0.1667, 0.8333, 0.3953], ["N", 0.0, 0.0, 0.3953], ["N", 0.1667, 0.3333, 0.3953], ["N", 0.3333, 0.6667, 0.3953], ["N", 0.3333, 0.1667, 0.3953], ["N", 0.5, 0.5, 0.3953], ["N", 0.6667, 0.8333, 0.3953], ["N", 0.5, 0.0, 0.3953], ["N", 0.6667, 0.3333, 0.3953], ["N", 0.8333, 0.6667, 0.3953], ["N", 0.8333, 0.1667, 0.3953], ["Ga", 0.0, 0.5, 0.3558], ["Ga", 0.1667, 0.8333, 0.3558], ["Ga", 0.0, 0.0, 0.3558], ["Ga", 0.1667, 0.3333, 0.3558], ["Ga", 0.3333, 0.6667, 0.3558], ["Ga", 0.3333, 0.1667, 0.3558], ["Ga", 0.5, 0.5, 0.3558], ["Ga", 0.6667, 0.8333, 0.3558], ["Ga", 0.5, 0.0, 0.3558], ["Ga", 0.6667, 0.3333, 0.3558], ["Ga", 0.8333, 0.6667, 0.3558], ["Ga", 0.8333, 0.1667, 0.3558], ["N", 0.1667, 0.6667, 0.3429], ["N", 0.3333, 1.0, 0.3429], ["N", 0.1667, 0.1667, 0.3429], ["N", 0.3333, 0.5, 0.3429], ["N", 0.5, 0.8333, 0.3429], ["N", 0.5, 0.3333, 0.3429], ["N", 0.6667, 0.6667, 0.3429], ["N", 0.8333, 1.0, 0.3429], ["N", 0.6667, 0.1667, 0.3429], ["N", 0.8333, 0.5, 0.3429], ["N", 0.0, 0.8333, 0.3429], ["N", 1.0, 0.3333, 0.3429], ["H", 0.3333, 1.0, 0.3224], ["H", 0.1667, 0.1667, 0.3224], ["H", 0.3333, 0.5, 0.3224], ["H", 0.5, 0.8333, 0.3224], ["H", 0.6667, 0.6667, 0.3224], ["H", 0.6667, 0.1667, 0.3224], ["H", 0.8333, 0.5, 0.3224], ["H", 0.0, 0.8333, 0.3224], ["H", 1.0, 0.3333, 0.3224], ["Ga", 0.0016, 0.5029, 0.9995], ["Ga", 0.1678, 0.8315, 0.9999], ["Ga", 0.9995, 0.002, 0.9988], ["Ga", 0.1705, 0.3327, 0.9991], ["Ga", 0.3329, 0.6642, 0.0014], ["Ga", 0.3303, 0.1646, 0.9997], ["Ga", 0.4995, 0.5066, 0.0012], ["Ga", 0.6644, 0.8293, 0.9993], ["Ga", 0.5009, 0.0037, 0.9998], ["Ga", 0.6694, 0.3367, 0.9983], ["Ga", 0.8372, 0.6698, 0.0], ["Ga", 0.8321, 0.1672, 0.0005], ["N", 0.1664, 0.6681, 0.0143], ["N", 0.3328, 0.0002, 0.0125], ["N", 0.1661, 0.1653, 0.0131], ["N", 0.3299, 0.498, 0.0144], ["N", 0.5021, 0.836, 0.0121], ["N", 0.4991, 0.3352, 0.011], ["N", 0.6714, 0.6697, 0.0136], ["N", 0.8301, 0.9979, 0.0123], ["N", 0.6668, 0.1695, 0.0131], ["N", 0.8345, 0.5019, 0.0126], ["N", 0.0048, 0.838, 0.0123], ["N", 0.0021, 0.3339, 0.0115], ["Ga", 0.1662, 0.6669, 0.0526], ["Ga", 0.3328, 0.9997, 0.052], ["Ga", 0.1664, 0.1665, 0.052], ["Ga", 0.3321, 0.4993, 0.0527], ["Ga", 0.5007, 0.834, 0.0518], ["Ga", 0.5001, 0.3336, 0.0514], ["Ga", 0.6679, 0.6676, 0.0524], ["Ga", 0.8329, 0.9993, 0.0518], ["Ga", 0.6667, 0.1673, 0.0521], ["Ga", 0.8336, 0.5003, 0.0517], ["Ga", 0.0011, 0.8344, 0.0517], ["Ga", 0.0011, 0.334, 0.0515], ["N", 0.0, 0.5, 0.0652], ["N", 0.1667, 0.8333, 0.0652], ["N", 0.0, 0.0, 0.0652], ["N", 0.1667, 0.3333, 0.0652], ["N", 0.3333, 0.6667, 0.0652], ["N", 0.3333, 0.1667, 0.0652], ["N", 0.5, 0.5, 0.0652], ["N", 0.6667, 0.8333, 0.0652], ["N", 0.5, 0.0, 0.0652], ["N", 0.6667, 0.3333, 0.0652], ["N", 0.8333, 0.6667, 0.0652], ["N", 0.8333, 0.1667, 0.0652], ["Ga", 0.0, 0.5, 0.1046], ["Ga", 0.1667, 0.8333, 0.1046], ["Ga", 0.0, 0.0, 0.1046], ["Ga", 0.1667, 0.3333, 0.1046], ["Ga", 0.3333, 0.6667, 0.1046], ["Ga", 0.3333, 0.1667, 0.1046], ["Ga", 0.5, 0.5, 0.1046], ["Ga", 0.6667, 0.8333, 0.1046], ["Ga", 0.5, 0.0, 0.1046], ["Ga", 0.6667, 0.3333, 0.1046], ["Ga", 0.8333, 0.6667, 0.1046], ["Ga", 0.8333, 0.1667, 0.1046], ["N", 0.1667, 0.6667, 0.1175], ["N", 0.3333, 1.0, 0.1175], ["N", 0.1667, 0.1667, 0.1175], ["N", 0.3333, 0.5, 0.1175], ["N", 0.5, 0.8333, 0.1175], ["N", 0.5, 0.3333, 0.1175], ["N", 0.6667, 0.6667, 0.1175], ["N", 0.8333, 1.0, 0.1175], ["N", 0.6667, 0.1667, 0.1175], ["N", 0.8333, 0.5, 0.1175], ["N", 0.0, 0.8333, 0.1175], ["N", 1.0, 0.3333, 0.1175], ["Ga", 0.1667, 0.6667, 0.1569], ["Ga", 0.3333, 1.0, 0.1569], ["Ga", 0.1667, 0.1667, 0.1569], ["Ga", 0.3333, 0.5, 0.1569], ["Ga", 0.5, 0.8333, 0.1569], ["Ga", 0.5, 0.3333, 0.1569], ["Ga", 0.6667, 0.6667, 0.1569], ["Ga", 0.8333, 1.0, 0.1569], ["Ga", 0.6667, 0.1667, 0.1569], ["Ga", 0.8333, 0.5, 0.1569], ["Ga", 0.0, 0.8333, 0.1569], ["Ga", 1.0, 0.3333, 0.1569], ["N", 0.0, 0.5, 0.1698], ["N", 0.1667, 0.8333, 0.1698], ["N", 0.0, 0.0, 0.1698], ["N", 0.1667, 0.3333, 0.1698], ["N", 0.3333, 0.6667, 0.1698], ["N", 0.3333, 0.1667, 0.1698], ["N", 0.5, 0.5, 0.1698], ["N", 0.6667, 0.8333, 0.1698], ["N", 0.5, 0.0, 0.1698], ["N", 0.6667, 0.3333, 0.1698], ["N", 0.8333, 0.6667, 0.1698], ["N", 0.8333, 0.1667, 0.1698], ["Ga", 0.0, 0.5, 0.2092], ["Ga", 0.1667, 0.8333, 0.2092], ["Ga", 0.0, 0.0, 0.2092], ["Ga", 0.1667, 0.3333, 0.2092], ["Ga", 0.3333, 0.6667, 0.2092], ["Ga", 0.3333, 0.1667, 0.2092], ["Ga", 0.5, 0.5, 0.2092], ["Ga", 0.6667, 0.8333, 0.2092], ["Ga", 0.5, 0.0, 0.2092], ["Ga", 0.6667, 0.3333, 0.2092], ["Ga", 0.8333, 0.6667, 0.2092], ["Ga", 0.8333, 0.1667, 0.2092], ["N", 0.1667, 0.6667, 0.2221], ["N", 0.3333, 1.0, 0.2221], ["N", 0.1667, 0.1667, 0.2221], ["N", 0.3333, 0.5, 0.2221], ["N", 0.5, 0.8333, 0.2221], ["N", 0.5, 0.3333, 0.2221], ["N", 0.6667, 0.6667, 0.2221], ["N", 0.8333, 1.0, 0.2221], ["N", 0.6667, 0.1667, 0.2221], ["N", 0.8333, 0.5, 0.2221], ["N", 0.0, 0.8333, 0.2221], ["N", 1.0, 0.3333, 0.2221], ["H", 0.3333, 1.0, 0.2427], ["H", 0.1667, 0.1667, 0.2427], ["H", 0.3333, 0.5, 0.2427], ["H", 0.5, 0.8333, 0.2427], ["H", 0.6667, 0.6667, 0.2427], ["H", 0.6667, 0.1667, 0.2427], ["H", 0.8333, 0.5, 0.2427], ["H", 0.0, 0.8333, 0.2427], ["H", 1.0, 0.3333, 0.2427], ["Sn", 0.3307, 0.4984, 0.6224], ["O", 0.7396, 0.9824, 0.7634], ["O", 0.7445, 0.7786, 0.7209], ["Sn", 0.4901, 0.337, 0.9021], ["O", 0.1748, 0.4838, 0.6459], ["O", 0.045, 0.846, 0.6889], ["O", 0.4635, 0.0646, 0.7547], ["O", 0.3348, 0.1818, 0.6029], ["O", 0.1892, 0.819, 0.9611], ["Sn", 0.5396, 0.8042, 0.8551], ["O", 0.6329, 0.9894, 0.7094], ["O", 0.7876, 0.1512, 0.8102], ["Sn", 0.602, 0.0962, 0.6723], ["Sn", 0.0595, 0.6873, 0.7238], ["Sn", 0.2783, 0.8208, 0.8175], ["Sn", 0.7859, 0.9824, 0.801], ["O", 0.8083, 0.3138, 0.9083], ["O", 0.8496, 0.1694, 0.603], ["O", 0.2437, 0.4075, 0.7299], ["Si", 0.5588, 0.6746, 0.9436], ["Sn", 0.7841, 0.9683, 0.7267], ["O", 0.9477, 0.1072, 0.9074], ["Sn", 0.1089, 0.6164, 0.6637], ["O", 0.2214, 0.1964, 0.9149], ["O", 0.6656, 0.8335, 0.959], ["O", 0.889, 0.8522, 0.9193], ["O", 0.6805, 0.4717, 0.6516], ["O", 0.6906, 0.3465, 0.9619], ["O", 0.2838, 0.773, 0.6452], ["O", 0.8737, 0.5921, 0.9196], ["O", 0.2718, 0.1799, 0.7005], ["O", 0.6763, 0.431, 0.8857], ["O", 0.3319, 0.6642, 0.6017], ["Si", 0.3594, 0.7411, 0.9089], ["O", 0.9935, 0.0296, 0.9626], ["O", 0.1667, 0.3411, 0.6014], ["O", 0.1637, 0.6031, 0.8237], ["O", 0.4973, 0.1719, 0.9168], ["O", 0.667, 0.3559, 0.6034], ["Sn", 0.8254, 0.9922, 0.6271], ["O", 0.4151, 0.9818, 0.6916], ["O", 0.8065, 0.1502, 0.9633], ["O", 0.656, 0.7952, 0.8157], ["O", 0.4926, 0.5823, 0.9694], ["O", 0.1852, 0.9326, 0.909], ["O", 0.073, 0.5524, 0.7476], ["O", 0.7127, 0.0365, 0.6528], ["Sn", 0.05, 0.921, 0.8296], ["O", 0.2391, 0.9948, 0.8094], ["Sn", 0.9725, 0.587, 0.8387], ["Si", 0.2059, 0.4835, 0.8146], ["O", 0.4915, 0.1673, 0.6515], ["Si", 0.2788, 0.2639, 0.9445], ["O", 0.9465, 0.5296, 0.8753], ["O", 0.1581, 0.9962, 0.65], ["O", 0.9385, 0.5599, 0.6933], ["O", 0.0086, 0.0203, 0.6023], ["O", 0.855, 0.7073, 0.9645], ["Sn", 0.7355, 0.4468, 0.6897], ["O", 0.9176, 0.4301, 0.6491], ["O", 0.8767, 0.6941, 0.8231], ["O", 0.4887, 0.4921, 0.6039], ["Sn", 0.1661, 0.2082, 0.7295], ["Sn", 0.5047, 0.3188, 0.6284], ["O", 0.1983, 0.6494, 0.92], ["O", 0.8647, 0.4114, 0.8195], ["Sn", 0.2451, 0.9993, 0.6912], ["O", 0.4331, 0.3896, 0.9348], ["O", 0.291, 0.5332, 0.7867], ["O", 0.6602, 0.6333, 0.9269], ["Sn", 0.8436, 0.5272, 0.6226], ["Sn", 0.3316, 0.9935, 0.9368], ["Si", 0.3139, 0.8052, 0.6136], ["Sn", 0.4472, 0.9208, 0.7295], ["O", 0.42, 0.738, 0.7382], ["O", 0.0097, 0.1741, 0.6434], ["O", 0.2047, 0.3242, 0.9632], ["O", 0.685, 0.8531, 0.6032], ["O", 0.4967, 0.0427, 0.9633], ["O", 0.121, 0.7912, 0.8429], ["O", 0.6783, 0.5184, 0.7199], ["Sn", 0.2539, 0.5658, 0.7498], ["O", 0.4056, 0.3528, 0.8683], ["O", 0.9212, 0.7122, 0.7437], ["O", 0.5353, 0.4659, 0.8209], ["O", 0.3659, 0.7316, 0.876], ["O", 0.6834, 0.6336, 0.768], ["O", 0.6934, 0.0431, 0.9181], ["Sn", 0.0663, 0.0113, 0.9021], ["O", 0.1942, 0.119, 0.7607], ["O", 0.7149, 0.977, 0.8612], ["O", 0.1784, 0.7972, 0.5996], ["O", 0.4536, 0.9428, 0.6033], ["Si", 0.7575, 0.6611, 0.7385], ["O", 0.464, 0.6878, 0.9204], ["Sn", 0.6889, 0.6381, 0.8072], ["O", 0.3016, 0.1426, 0.9613], ["Si", 0.8256, 0.6944, 0.9332], ["O", 0.4677, 0.8758, 0.8257], ["O", 0.2442, 0.8065, 0.7781], ["O", 0.9769, 0.4766, 0.6001], ["Si", 0.0032, 0.8494, 0.657], ["O", 0.3119, 0.6729, 0.9658], ["O", 0.8744, 0.8704, 0.6505], ["Si", 0.904, 0.2896, 0.8253], ["Sn", 0.6663, 0.1872, 0.9409], ["O", 0.8299, 0.6628, 0.6008], ["O", 0.9557, 0.9691, 0.8018], ["O", 0.9165, 0.2679, 0.857], ["Si", 0.8263, 0.4664, 0.8981], ["O", 0.3072, 0.473, 0.8365], ["O", 0.9717, 0.1116, 0.7168], ["O", 0.6941, 0.259, 0.696], ["O", 0.0359, 0.0035, 0.8625], ["Si", 0.1748, 0.6613, 0.9522], ["Sn", 0.1676, 0.153, 0.6263], ["Sn", 0.2699, 0.9961, 0.7684], ["O", 0.5549, 0.6341, 0.8591], ["Si", 0.4495, 0.4785, 0.8474], ["O", 0.2215, 0.897, 0.7291], ["Sn", 0.8334, 0.0062, 0.9419], ["Sn", 0.8132, 0.1414, 0.8863], ["O", 0.0297, 0.5375, 0.9634], ["Sn", 0.9937, 0.3329, 0.6249], ["O", 0.0585, 0.339, 0.8121], ["O", 0.4157, 0.8986, 0.9173], ["O", 0.3344, 0.3343, 0.6437], ["O", 0.9928, 0.703, 0.6456], ["O", 0.2046, 0.6921, 0.6977]]}, "definitions": "The barrier for holes is the channel's valence edge less the insulator's, and that for electrons is the insulator's conduction edge less the channel's. By our own rule, the glass's valence edge passes over one filled level for every 20 anions, which in oxides usually puts it 0.2 to 0.7 eV under the highest, and with nitrogen can put it further. Its conduction edge passes over up to as many empty levels that are spread over fewer than ten atoms.", "run_times": ["r²SCAN and HSE06 on the channel's crystal (4 atoms): 11 s on 16 vCPUs (Intel Xeon).", "melt, quench and vibrations of the glass with PET-MAD, 6 runs (111 atoms): 2,125 to 2,832 s each on 4 vCPUs (AMD EPYC).", "r²SCAN relaxation of the glass in the DFT code, 6 runs (111 atoms): 274 to 1,076 s each on 16 vCPUs (AMD EPYC, Intel Xeon).", "levels of the glass in the DFT code, once with HSE06 and twice with dielectric-dependent PBE0, 6 runs (111 atoms): 330 to 627 s each on 16 vCPUs (AMD EPYC, Intel Xeon).", "melt and quench of the insulator on the channel with PET-MAD, 10 runs (297 atoms): 1,332 to 1,778 s each on 16 vCPUs (AMD EPYC).", "r²SCAN relaxation of the stack in the DFT code, 10 runs (387 atoms): 446 to 1,909 s each on 16 vCPUs (AMD EPYC, Intel Xeon)."]}